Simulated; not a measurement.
{"formula": "ScZrRuCu", "space_group": "P4mm", "property": "Bader charges", "method": {"name": "r²SCAN, with Bader's analysis of the density", "program": "our DFT code", "known_error": "In our tests on over 100 crystals, our DFT code's and VASP's mean charges of an element differed by 0.01 e in the median, and by about 0.3 e at most, in perchlorates, where our DFT code's match a calculation with all the electrons."}, "notes": ["A Bader charge is not an oxidation state: in a salt it's usually smaller, and in an alloy it also counts how the atoms share the space.", "Our own script averages the atoms' charges, and gives any maximum of the density on a bond between two like atoms of a non-metal or metalloid to those atoms.", "Electrons between the atoms, as in an electride, count as an atom's unless the density has a maximum there."], "values": {"mean_charges_e": {"Sc": 1.51, "Zr": 1.47, "Ru": -1.71, "Cu": -1.27}, "mean_basin_volumes_Å3": {"Sc": 10.9, "Zr": 14.0, "Ru": 23.3, "Cu": 20.1}}, "structure": {"cell": {"a": 3.249, "c": 6.48}, "sites": [["Sc", "1a", 0, 0, 0], ["Zr", "1a", 0, 0, 0.4913], ["Ru", "1b", 0.5, 0.5, 0.2551], ["Cu", "1b", 0.5, 0.5, 0.7489]], "relaxed_in": "r²SCAN", "starting_structure": "a calculated one from the Alexandria database"}, "ground_state": {"method": "r²SCAN", "program": "our DFT code", "energy_above_hull_meV_per_atom": 48, "magnetic_order": "none"}, "run_times": {"this_property": ["Our DFT code, r²SCAN single point with Bader charges (4 atoms, 3,072 k-points): 33 s on 4 vCPUs (AMD EPYC)."]}}